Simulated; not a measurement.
{"fragment": "Al(C2H5)2", "formula": "AlC4H10", "face": "CoAl(110)", "about": "Part of a network of reactions for the thermal atomic layer deposition of CoAl on itself. The slab was cut from the crystal at rev-vdW-DF2's lattice (a = 2.839 Å), and is 6.2 Å thick, with its lowest 50% of atoms held and Al and Co outermost. It's the face that NiAl and RhAl have lowest in rev-vdW-DF2, and its surface energy is 5% above that of CoAl's own lowest, (210), at the middle of the film's range of chemical potentials. In rev-vdW-DF2's tests of this slab with Cl, CO and an adatom, a finer k-mesh than the energies' moved an energy of adsorption by up to 0.02 eV (0.8%), a wider cell (where the site was the same) by 0.006 eV (0.3%), and more held layers by 0.04 eV (1.9%), where the percentages are of those energies' mean size. The clean slab has no moment in rev-vdW-DF2, but r²SCAN+rVV10 has a magnetic state that is 41 meV an atom lower, which isn't used.", "method": "Plane-wave PAW DFT. rev-vdW-DF2 made the structures and vibrations, from starts that learned potentials proposed, and r²SCAN+rVV10, optB88-vdW and RPBE are single points on those structures. optB88-vdW is close kin to rev-vdW-DF2, so their agreement shows little, and RPBE has no dispersion, so it binds large fragments too weakly. A star marks what is adsorbed. Each fragment is alone in its cell on a clean face, where a film that grows is crowded and rough. Energies are electronic, with no zero-point energy unless they say so. The slab is Al32Co32, with its lowest 32 atoms held, in a cell of 0.91 nm² by 25 Å, with a dipole correction. Its k-mesh is 2×2 shifted for structures and 3×3 shifted for energies, which are extrapolated from a Gaussian smearing of 0.2 eV. Each energy had a search for lower electronic states. rev-vdW-DF2's also tested for a magnet, and the other methods have spin only where it found one. Free molecules and solids were relaxed in rev-vdW-DF2 too, in cells and meshes of their own, and each method has one cutoff for them and the slab. Atoms count as bonded within 1.22 times the sum of their covalent radii plus 0.1 Å, and hollows of different stacking aren't told apart. Wavenumbers are with the slab held still, so by the reduced mass the stretch of a bond to one of its atoms is too low, by up to about half where that atom is much the lighter.", "search": "The learned potential PET-MAD relaxed 112 starts, which were made by docking it at random sites. It then tried 96 changes to the lowest. Another learned potential relaxed 144 more starts. DFT relaxed 5 of the proposed structures.", "known_errors": ["Against 9 binding energies of H, O and small molecules on Ru, Rh and Ir, derived from measurements, the mean absolute error was 0.33 eV (29% of the mean size) in rev-vdW-DF2, 0.49 (43%) in r²SCAN+rVV10, 0.33 (29%) in optB88-vdW and 0.29 (25%) in RPBE. In rev-vdW-DF2, all of them were too strong. RPBE's error is mostly that of NH₃ and two alkanes, which it binds too weakly or not at all. In rev-vdW-DF2, 7 differences between them of over 0.2 eV (0.61 on average) were 25% off, and 100% had the right sign. So rev-vdW-DF2 missed our pass mark (0.2 eV and 25%, with differences under 50% off and 85% right in sign). Trends between faces are barely tested. No measured case had a halogen, a precursor or a large ligand, or was on Mo or a compound.", "In all 26 whole reactions that were checked against tabulated enthalpies (of metal halides, carbonyls and RuO₄), all four methods put the way from the gaseous precursor to the film too far uphill, by a mean 1.6 to 1.9 eV a molecule (47% to 57% of the mean size). Their spread doesn't show this error, and how it's shared among the steps is unknown.", "A random 75 early fragments were searched again, about three times as hard and from another seed. In rev-vdW-DF2 that found a state over 0.1 eV lower (3% of a mean formation energy) in 6 of them, by at most 0.8 eV. The larger ones among them had had about 50 to 65 starts on PET-MAD, where later ones have 112."], "first_starts_that_became_something_else_on_PET-MAD": {"Al(C2H5)* + C2H5*": 3}, "formation_energy_eV": {"reaction": "Al(solid) + 4 CH4(g) → Al(C2H5)2* + 3 H2(g)", "rev-vdW-DF2": 1.19, "r²SCAN+rVV10": 1.25, "optB88-vdW": 1.09, "RPBE": 2.51, "range": "1.42 eV, 94% of their mean size (0.16 eV without RPBE)", "signs": "agree"}, "in_rev-vdW-DF2": {"bonded": "Al to 2 Al and 2 Co; C to 1 Co", "bonds_to_the_slab_Å": {"Al1–Co(s)": [2.31, 2.43], "Al1–Al(s)": [2.8, 2.85], "C2–Co(s)": [2.19]}, "own_bonds_Å": {"Al1–C2": 2.22, "C2–C5": 1.54, "Al1–C9": 1.98, "C9–C12": 1.53}, "bader_charge_e": 0.62, "bader_charges_e": {"Al1": 1.83, "C2": -0.5, "C5": 0.01, "C9": -0.66, "C12": 0.03}, "work_function_eV": {"clean": 5.0, "with_it": 4.39}, "d_band_centre_of_the_bonded_atoms_when_clean_eV": -0.72, "largest_move_of_a_slab_atom_Å": 0.29, "wavenumbers_cm-1": "27 51 59 78 113 152 165 178 218 233 264 267 290 367 497 575 612 876 900 934 943 959 988 1141 1163 1183 1213 1364 1371 1387 1390 1417 1431 1441 1448 2835 2888 2896 2902 2918 2942 2957 2971 2978 2982", "structure_Å": "Al1 0.00 0.00 1.82; C2 1.33 1.74 2.22; H3 0.45 1.91 2.88; H4 1.67 2.77 2.06; C5 2.43 1.01 3.02; H6 3.42 1.17 2.56; H7 2.31 -0.09 3.06; H8 2.48 1.37 4.06; C9 -0.58 -0.49 3.65; H10 0.19 -0.22 4.39; H11 -1.44 0.17 3.87; C12 -1.00 -1.96 3.81; H13 -0.15 -2.64 3.66; H14 -1.77 -2.25 3.08; H15 -1.40 -2.17 4.82; Al(s) 1.86 -1.00 -0.08; Al(s) -1.51 1.39 -0.09; Co(s) -0.63 -0.96 -0.18; Co(s) 1.02 1.36 0.09"}, "run_times": ["a search for a fragment's poses with the learned potential PET-MAD (79 atoms): 964 s on 16 vCPUs (AMD EPYC).", "relaxations with a learned potential, and not DFT (79 atoms): 34 s on one shared H100.", "rev-vdW-DF2 relaxation of a slab, 6 runs (64 to 79 atoms): 17 to 385 s each on 16 vCPUs (AMD EPYC).", "rev-vdW-DF2 single point on a slab, with a search for lower electronic states, 3 runs (64 to 79 atoms): 11 to 414 s each on 16 vCPUs (AMD EPYC).", "r²SCAN+rVV10 single point on a slab, with a search for lower electronic states, 2 runs (64 to 79 atoms): 66 to 133 s each on 16 vCPUs (AMD EPYC).", "optB88-vdW single point on a slab, with a search for lower electronic states, 2 runs (64 to 79 atoms): 23 to 46 s each on 16 vCPUs (AMD EPYC).", "RPBE single point on a slab, with a search for lower electronic states, 2 runs (64 to 79 atoms): 18 to 39 s each on 16 vCPUs (AMD EPYC).", "rev-vdW-DF2 force constants of an adsorbate by finite differences in the DFT code, 3 runs (79 atoms): 409 to 519 s each on 16 vCPUs (AMD EPYC)."]}